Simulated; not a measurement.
{"formula": "BiPtAlO6", "space_group": "P-31c", "property": "lattice thermal conductivity", "of": {"temperature_K": 300}, "method": {"name": "the phonons' Boltzmann equation with three-phonon, four-phonon and isotope scattering but none by electrons, and wave-like tunnelling between branches, on forces from r²SCAN", "program": "The DFT code, phono3py 4.13 and FourPhonon 1.3, with our own scripts for the force constants", "known_error": "In our test of r²SCAN near 300 K on 44 crystals that are bonded in three dimensions, it lay typically 13% above single crystals' measured values and 50% above polycrystals', and one in ten was off by a factor of 2. None of those was a metal or a magnet, or held hydrogen."}, "notes": ["The conductivity is a mean over directions, for the perfect lattice as it is at 0 K, whether or not that survives to this temperature.", "The force constants were fitted to the forces in 78 randomly displaced supercells, without the long-range forces of Born charges, which need a gap.", "In r²SCAN the crystal has no gap, or one of under 0.1 eV. Heat that electrons carry, which is most of a good metal's, is left out, and so is their scattering of phonons. In our test, InAs, InSb and black phosphorus, whose calculated gaps are under 0.1 eV, came within 13% of their measured conductivities. Cu, TiC and θ-TaN came within 15% of the lattice's part in published calculations that have that scattering, but W was 4 times as high. Al was about 2 to 3.5 times as high as published even without it. TiN, HfN, TaC and NbC, which were checked for their high values, were 4 to 9 times as high as published lattice parts.", "The strongest bonds set the cubic forces' share, which says little of a loosely held atom.", "The carriers' medians are weighted by the heat that each mode carries, and that of the free path needn't be the product of the other two. These medians follow whichever modes still carry the heat, so more scattering can raise them.", "Branches are counted from the lowest at each wavevector.", "The phonons' mesh has 405 wavevectors, and a listed mode's share of the heat is that of all its equivalent wavevectors together. The modes nearest Γ also stand for the longer waves that the mesh misses, so their shares, and those of the lowest frequencies, depend on the mesh.", "Tunnelling between branches is in the conductivity, and is left out of the shares of the heat and of the medians.", "The crystal is taken as perfectly ordered, and any mixing of its elements on one kind of site, as in a solid solution, would usually lower the conductivity, and greatly if their masses differ widely.", "The heat capacity and the diffusivity too are the vibrations' alone.", "The supercells' electrons are smeared by 0.2 eV, which weakens any anomaly that comes from the Fermi surface.", "Wavevectors q are in the reciprocal axes of the conventional cell.", "The vibrations are calculated without spin–orbit coupling, which can shift them with such heavy atoms."], "caution": "The crystal's structure or ground state is in some doubt; see the notes after the results.", "values": {"conductivity_W_per_m_K": 19, "conductivity_by_axis_W_per_m_K": {"a": 20, "b": 20, "c": 18}, "isotopically_pure_conductivity_W_per_m_K": 19, "conductivity_in_100_nm_grains_W_per_m_K": 9.6, "conductivity_by_axis_within_one_100_nm_grain_W_per_m_K": {"a": 9.2, "b": 9.2, "c": 10}, "frequency_below_which_heat_is_carried_in_100_nm_grains_cm-1": {"50%": 92, "90%": 204}, "percent_of_heat_by_the_lowest_three_branches_in_100_nm_grains": 56, "lattice_thermal_diffusivity_mm2_per_s": 7.1, "isochoric_heat_capacity_MJ_per_m3_K": 2.73, "heat_carriers": {"median_free_path_nm": 99, "median_speed_km_per_s": 3.2, "median_lifetime_ps": 27, "percent_of_heat_capacity_that_carries_half_the_heat": 1.1}, "frequency_below_which_heat_is_carried_cm-1": {"50%": 70, "90%": 132}, "percent_of_heat_by_frequency_cm-1": {"0 to 50": 23, "50 to 75": 29, "75 to 100": 24, "100 to 125": 12, "125 to 150": 4, "150 to 175": 1, "175 to 200": 1, "200 to 225": 1, "over 225": 4}, "percent_of_heat_by_branch": {"1": 26, "2": 20, "3": 25, "4": 10, "5": 6, "6": 4, "7 to 54": 10}, "modes_that_carry_the_most_heat": [{"branch": 3, "at": "q = (1/9, 0, 0)", "equivalent_wavevectors": 6, "frequency_cm-1": 50, "speed_km_per_s": 5.7, "lifetime_ps": 81, "percent_of_heat": 7.9}, {"branch": 1, "at": "q = (1/9, 0, 1/5)", "equivalent_wavevectors": 12, "frequency_cm-1": 32, "speed_km_per_s": 2.9, "lifetime_ps": 130, "percent_of_heat": 5.4}, {"branch": 3, "at": "q = (1/9, 0, 1/5)", "equivalent_wavevectors": 12, "frequency_cm-1": 66, "speed_km_per_s": 5.6, "lifetime_ps": 28, "percent_of_heat": 4.2}, {"branch": 1, "at": "q = (1/9, 0, 0)", "equivalent_wavevectors": 6, "frequency_cm-1": 29, "speed_km_per_s": 3.3, "lifetime_ps": 120, "percent_of_heat": 4.2}, {"branch": 2, "at": "q = (1/9, 0, 1/5)", "equivalent_wavevectors": 12, "frequency_cm-1": 40, "speed_km_per_s": 3.5, "lifetime_ps": 60, "percent_of_heat": 3.6}, {"branch": 2, "at": "q = (1/9, 0, 0)", "equivalent_wavevectors": 6, "frequency_cm-1": 32, "speed_km_per_s": 3.6, "lifetime_ps": 62, "percent_of_heat": 2.5}, {"branch": 3, "at": "q = (0, 0, 1/5)", "equivalent_wavevectors": 2, "frequency_cm-1": 34, "speed_km_per_s": 4.5, "lifetime_ps": 130, "percent_of_heat": 2.4}, {"branch": 3, "at": "q = (1/9, 1/9, 0)", "equivalent_wavevectors": 6, "frequency_cm-1": 85, "speed_km_per_s": 5.2, "lifetime_ps": 36, "percent_of_heat": 2.1}], "heat_capacity_weighted_anharmonic_linewidth_percent_of_frequency": 0.86, "cubic_forces_at_classical_thermal_displacements_percent_of_harmonic": 14, "four_phonon_percent_of_heat_carrying_phonons_scattering": 2, "tunnelling_percent_of_conductivity": 2}, "structure": {"cell": {"a": 5.035, "c": 9.086}, "sites": [["Bi", "2b", 0, 0, 0], ["Pt", "2c", "1/3", "2/3", 0.25], ["Al", "2d", "2/3", "1/3", 0.25], ["O", "12i", 0.0142, 0.3627, 0.6337]], "relaxed_in": "r²SCAN", "starting_structure": "a calculated one from the Alexandria database"}, "ground_state": {"method": "r²SCAN", "program": "dft", "energy_above_hull_meV_per_atom": 75, "magnetic_order": "none"}, "notes_on_the_results": {"notes": ["The conductivity would be 2% higher without four-phonon scattering, and unchanged in the relaxation-time approximation.", "Our own correction for the longest sound waves, which phono3py's mesh samples poorly, gives 14% of the conductivity.", "The grains' walls are taken to scatter every phonon. The conductivity in grains includes 0.36 W/(m K) of tunnelling, which was calculated again with the walls' scattering added to the modes' widths. The values by axis within one grain include tunnelling.", "By the fitted force constants, the lowest optical mode at Γ is 122 cm⁻¹, moving the atoms mostly perpendicular to c, with 94% of its kinetic energy on Bi; and the lowest mode of the waves that double the cell, at A, is 67 cm⁻¹, moving the atoms mostly perpendicular to c, with 42% of its kinetic energy on Bi, 37% on Pt and 17% on O. A mode can be low because its atoms are heavy, so these shares needn't show which atom is held most loosely.", "A separate calculation of its harmonic spectrum, by frozen waves, found no imaginary mode at its own wavevectors.", "The remaining notes are on the crystal's structure and ground state.", "The ground state's bands, in r²SCAN, touch or overlap only slightly, and that functional can close a real gap.", "Spin–orbit coupling takes the ground state's density of states at the Fermi level from 0.06 to 0.04 per eV per atom."]}, "run_times": {"this_property": ["Drawing of randomly displaced supercells: 2 s on 4 vCPUs (AMD EPYC).", "r²SCAN single point, 82 runs: from 17 s (54 atoms, 30 k-points) to 3.1 min (90 atoms, 48 k-points) on 16 vCPUs, summing to 83 min.", "phono3py and FourPhonon, phonon Boltzmann transport with three-phonon scattering and randomly sampled four-phonon processes, after a fit of force constants to given forces (18 atoms, 405 three-phonon q-points): 3.9 min on 16 vCPUs (AMD EPYC).", "Together these used 23 vCPU-hours."]}}